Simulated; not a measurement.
{"formula": "HgZnS2", "space_group": "Pmc2_1", "property": "second-order optical susceptibility", "method": {"name": "r²SCAN perturbation theory to third order, for the electrons at low frequency with the ions held", "program": "The DFT code, with our own scripts for the figures over directions", "known_error": "In our tests on CdTe, ZnGeP₂, GaAs and ZnO, whose gaps in r²SCAN are under 1.5 eV, the largest entries were 1.2, 1.2, 1.35 and 3.2 times those measured with infrared light (ZnO's by Zu et al., arXiv:2304.14532), and a smaller entry was far rougher."}, "notes": ["The response has local fields but no excitons, and keeps r²SCAN's own gap, which is about 1.0 eV on its k-mesh, though a mesh can miss the band edges.", "d is half of χ⁽²⁾, in Voigt's notation with x, y and z along a, b and c. Symmetry, and Kleinman's at low frequency, gives the entries that aren't listed, and all change sign in the inverted crystal.", "A powder's d is Kurtz and Perry's root mean square over orientations, which ignores phase matching. The largest d is a size, without its sign.", "The tests that give the known error had no compound of Hg.", "The values leave out spin–orbit coupling."], "caution": "The crystal's structure or ground state is in some doubt; see the notes after the results.", "structure": {"cell": {"a": 3.951, "b": 6.954, "c": 6.565}, "sites": [["Hg", "2a", 0, 0.1729, 0], ["Zn", "2b", 0.5, 0.3378, 0.4914], ["S", "2a", 0, 0.1808, 0.3885], ["S", "2b", 0.5, 0.3565, 0.847]], "relaxed_in": "r²SCAN", "starting_structure": "a calculated one from the Alexandria database"}, "values": {"powder_d_pm_per_V": 19.9, "largest_d_with_pump_and_harmonic_polarised_alike_pm_per_V": 38.4, "light_polarised_for_that_d": "along c", "d_pm_per_V": {"d33": 38.4, "d32": -21.0, "d31": -13.4}, "refractive_indices_for_light_polarised": {"along a": 2.59, "along b": 2.623, "along c": 2.642}, "miller_ratio_pm_per_V": 0.099}, "ground_state": {"method": "r²SCAN", "program": "dft", "energy_above_hull_meV_per_atom": 29, "magnetic_order": "none"}, "notes_on_the_results": {"notes": ["Miller's ratio is the powder's d over the cube of the mean linear susceptibility. The run bounds its own numerical error at 0.01 pm/V in an entry of d.", "The remaining notes are on the crystal's structure and ground state.", "Without spin–orbit coupling, a narrow gap in r²SCAN of a compound of Sb, Te, Hg or Tl can be too wide as well as too narrow."]}, "run_times": {"this_property": ["r²SCAN DFPT Raman tensors and χ⁽²⁾ with their ground state (8 atoms, 96 k-points, 1,440-point k-mesh for the density and further k-points of its own for the field's response): 26 min on 16 vCPUs (Intel Xeon)."]}}